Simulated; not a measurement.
{"formula": "K5EuTaP4", "space_group": "Cc", "property": "electric field gradients and quadrupole couplings", "method": {"name": "r²SCAN+rVV10", "program": "dft", "known_error": "In our tests on 74 crystals, none a known magnet or with a U, 83 quadrupole couplings lay typically 10% from the measured ones, but small ones can be far off, and in four salts with nearly degenerate d orbitals Fe's Mössbauer splittings were mostly 1.6 to 3 times too large."}, "notes": ["The gradients are for atoms at rest. Vzz is the tensor's principal value of largest size. A coupling is the size of eQVzz/h, for the isotope's tabulated quadrupole moment Q (Stone, IAEA, INDC(NDS)-0833, 2021). A site's number counts its element's sites in the structure's order.", "Spin–orbit coupling is left out, which can move the gradients at and beside Eu and Ta. In our tests it moved some heavy elements' by next to nothing, and Bi's in Bi₂Se₃ by over half.", "We haven't compared a gradient at Eu with measurement, so the known error doesn't cover it.", "The gradients are those of the magnetic state, whose order, uneven filling of the orbitals or slight distortion can give a site a gradient or an asymmetry that the structure's symmetry forbids. Where it makes a site's atoms differ, the largest is given. An NQR line leaves out the hyperfine field of that order, which would split it.", "The remaining notes are on the crystal's structure and ground state.", "r²SCAN can make the volume of a compound of divalent Eu 5% too small.", "r²SCAN puts europium's filled 4f states too high, so the real gap may be much wider than r²SCAN's.", "The ground state's two gaps alone don't show whether spin–orbit coupling has inverted the bands.", "With spin–orbit coupling a gap in r²SCAN+rVV10 is usually too narrow, unless the bands are inverted, so it needn't be nearer the real one than the gap without.", "r²SCAN+rVV10 can choose the wrong magnetic order, or give one to a crystal that really has none."], "caution": "Some of these results are doubtful; see the notes after them.", "structure": {"cell": {"a": 9.996, "b": 17.508, "c": 7.603, "beta": 93.66}, "sites": [["K", "4a", 0, 0.029, 0], ["K", "4a", 0.0069, 0.3615, 0.316], ["K", "4a", 0.2295, 0.4289, 0.7685], ["K", "4a", 0.2933, 0.0681, 0.344], ["K", "4a", 0.2963, 0.265, 0.4987], ["Eu", "4a", 0.2019, 0.235, 0.0084], ["Ta", "4a", 0.0034, 0.1698, 0.6049], ["P", "4a", 0.0211, 0.1737, 0.2915], ["P", "4a", 0.1972, 0.1077, 0.7395], ["P", "4a", 0.2981, 0.3919, 0.1736], ["P", "4a", 0.4982, 0.2017, 0.2157]], "relaxed_in": "r²SCAN+rVV10", "starting_structure": "a guess, made by putting other elements into another crystal's structure, and relaxing or resizing it with learned potentials"}, "values": {"sites": {"K1": {"Vzz_1e21_V_per_m2": -2.85, "asymmetry": 0.21, "Vzz_axis": "at 34° to its shortest bond (to P)", "isotope": "39K", "quadrupole_coupling_size_MHz": 4.16, "highest_NQR_line_MHz": 2.1}, "K2": {"Vzz_1e21_V_per_m2": -2.44, "asymmetry": 0.83, "Vzz_axis": "towards a neighbouring P", "isotope": "39K", "quadrupole_coupling_size_MHz": 3.55, "highest_NQR_line_MHz": 1.97}, "K3": {"Vzz_1e21_V_per_m2": 2.06, "asymmetry": 0.92, "Vzz_axis": "at 69° to its shortest bond (to P)", "isotope": "39K", "quadrupole_coupling_size_MHz": 3.01, "highest_NQR_line_MHz": 1.7}, "K4": {"Vzz_1e21_V_per_m2": 1.68, "asymmetry": 0.57, "Vzz_axis": "at 32° to its shortest bond (to P)", "isotope": "39K", "quadrupole_coupling_size_MHz": 2.45, "highest_NQR_line_MHz": 1.29}, "K5": {"Vzz_1e21_V_per_m2": 2.24, "asymmetry": 0.93, "Vzz_axis": "at 50° to its shortest bond (to P)", "isotope": "39K", "quadrupole_coupling_size_MHz": 3.26, "highest_NQR_line_MHz": 1.85}, "Eu": {"Vzz_1e21_V_per_m2": -13.2, "asymmetry": 0.48, "isotope": "151Eu", "quadrupole_coupling_size_MHz": 289, "highest_NQR_line_MHz": 83.2}, "Ta": {"Vzz_1e21_V_per_m2": 4.5, "asymmetry": 0.85, "isotope": "181Ta", "quadrupole_coupling_size_MHz": 345, "highest_NQR_line_MHz": 68.2}, "P1": {"Vzz_1e21_V_per_m2": -3.45, "asymmetry": 0.42}, "P2": {"Vzz_1e21_V_per_m2": -2.28, "asymmetry": 0.04}, "P3": {"Vzz_1e21_V_per_m2": -2.22, "asymmetry": 0.32}, "P4": {"Vzz_1e21_V_per_m2": -2.33, "asymmetry": 0.42}}}, "ground_state": {"method": "r²SCAN+rVV10", "program": "dft", "energy_above_hull_meV_per_atom": 0, "magnetic_order": "ferromagnetic", "kind_of_order_is_decided_in_this_method": false}, "notes_on_the_results": {"notes": ["Where the asymmetry is near 1, Vzz's sign and axis say little.", "The remaining notes are on the crystal's structure and ground state.", "The magnetic order is undecided, since the lowest states are too close to rank with confidence."]}, "run_times": {"this_property": ["r²SCAN+rVV10 single point with electric field gradients (22 atoms, 72 k-points, spin-polarised): 1.9 min on 16 vCPUs (Intel Xeon)."]}}